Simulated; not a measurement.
{"formula": "NaAu(SO4)2", "space_group": "P2_1/c", "property": "refractive index and optical absorption", "method": {"name": "r²SCAN by independent particles, moved to HSE06's gap, without excitons, local fields, phonons or spin–orbit coupling", "program": "dft", "known_error": "In our tests on 54 crystals with direct gaps over 1.2 eV, it missed the refractive index measured below the gap by 3% on average, while Abbe numbers were about a quarter too high, and absorption near the edge was often only half the measured."}, "notes": ["Local fields, which are strong in a molecule or a molecular ion, would lower the index most along its bonds, and can halve the birefringence. If p, d or f levels of Au form a band edge, spin–orbit coupling mixes them, which can brighten a weak or forbidden transition, though not one that parity forbids.", "If this gap lies between the filled and the empty d levels of Au, excitations within that shell can absorb light far below it.", "The onsets share the error of HSE06's gap. In our one test on a compound with trivalent Cu, Ag or Au, the mixed-valent AgO, HSE06's gap was a few tenths of an eV narrower than the measured one, though it often overstates other metals' gaps between d levels.", "Coordinates of k are in the reciprocal axes of the conventional cell.", "The remaining notes are on the crystal's structure and ground state.", "In our tests on compounds of Rh, Ir, Pd, Pt or Au with oxygen or a halogen, the gap in r²SCAN was typically 30 to 50% narrower than HSE06's, which may itself be too wide."], "caution": "Some of these results are doubtful; see the notes after them.", "values": {"refractive_index_at_long_wavelengths": 1.81, "electronic_permittivity": 3.29, "refractive_index_at_589_nm": 1.88, "refractive_index_at_589_nm_by_polarisation": {"nearly perpendicular to the ab plane": 1.62, "along b": 1.98, "at 9° from a": 2.01}, "birefringence_at_long_wavelengths": 0.312, "birefringence_at_589_nm": 0.39, "abbe_number": 14, "onset_of_direct_absorption_at_1_per_μm_eV": 3.6, "onset_above_band_gap_eV": 0.08, "onset_of_direct_absorption_at_10_per_μm_eV": 3.81, "direct_absorption_at_589_nm_per_μm": 0, "efficiency_of_an_ideal_solar_cell_0.5_μm_thick_by_direct_absorption_percent": 0.9}, "structure": {"cell": {"a": 4.715, "b": 8.373, "c": 9.165, "beta": 114.73}, "sites": [["Na", "2a", 0, 0, 0], ["Au", "2c", 0, 0, 0.5], ["S", "4e", 0.3968, 0.2093, 0.3868], ["O", "4e", 0.2337, 0.1097, 0.2497], ["O", "4e", 0.2467, 0.7047, 0.0602], ["O", "4e", 0.3185, 0.1233, 0.8709], ["O", "4e", 0.365, 0.1404, 0.5352]], "relaxed_in": "r²SCAN", "starting_structure": "a measured one from the Crystallography Open Database"}, "ground_state": {"method": "r²SCAN", "program": "dft", "energy_above_hull_meV_per_atom": 0, "magnetic_order": "none"}, "notes_on_the_results": {"notes": ["Every transition is moved up by 1.25 eV, which makes the least direct gap 3.53 eV, as in HSE06. That is also its band gap, to within 0.02 eV.", "The transition across r²SCAN's least direct gap, at the zone-boundary point k = (0.5, 0, 0), is forbidden or nearly so: its Kane energy 2|p|²/m is under 0.01 eV. No transition at that point up to 3.0 eV higher has a mean Kane energy of 1 eV.", "The polarisations' onsets lie close together: their spread, from where one reaches 1 per μm to where all do, is 0.03 eV.", "Up to 11 eV, the mean ε₂, smoothed, has peaks of 5.8 at 4.2 eV, 2.0 at 5.6 eV and 0.97 at 7.4 eV.", "Spin–orbit coupling, which is left out, widens the least direct gap by 0.06 eV, and may move the onsets by as much.", "In hindsight, the test on AgO probably shows no error of HSE06's."]}, "run_times": {"this_property": ["HSE06 single point with band energies (24 atoms, 45 k-points, bands at 8 k-points): 44 s on 16 vCPUs (AMD EPYC).", "r²SCAN single point with independent-particle optics, 2 runs (24 atoms, 54 k-points): 22 s (1 k-point for the optics, 35 empty bands) and 20 min (71 empty bands) on 4 vCPUs (AMD EPYC).", "Together these used 93 vCPU-minutes."]}}